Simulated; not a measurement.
{"formula": "RhCu2Sn4", "space_group": "R-3m", "property": "optical response and colour of a metal", "method": {"name": "r²SCAN", "program": "dft", "known_error": "In our tests on 21 metals, its reflectance near 633 nm missed the measured one by 4 percentage points in the median, but by 19 to 28 in copper, TiN and AuAl₂, and in an earlier test by 38 in VN."}, "notes": ["The spectrum is that of independent particles, without local fields or spin–orbit coupling. The free electrons' damping isn't calculated, but taken as 0.1 eV. The transitions between bands are smeared by 0.1 eV, and their lifetimes, which would smooth peaks and dips, are left out.", "A reflectance is a flat surface's at normal incidence, and the colour is that of its mirror reflection in daylight. They and ε are means over polarisations. The film is free-standing and has that mean ε, and the sunlight is AM1.5G. The sphere is far smaller than the wavelength, and a value for a range is a mean over photon energy. The dip is the lowest clear local minimum from 390 to 750 nm, and its place is only rough.", "r²SCAN puts the filled d bands of Cu too high, so any transitions from them begin too low, in a true metal by some tenths of an eV.", "The lowest plasmon is taken as the first energy at which ε₁ rises through zero with an ε₂ under 2, or under 5 if that zero is sharp. The strongest peak of energy loss can lie far higher. Over 8 eV ε₁ often grazes zero, so the plasmon can be many eV wide, and another zero could have counted. Its energy hasn't been tested against measurement.", "The remaining notes are on the crystal's structure and ground state.", "r²SCAN puts grey tin, the reference for Sn, about 0.1 eV per atom too far below white tin, the metal (against the real difference in Mehl et al., arXiv:2010.07168). So a metal's formation energy can be about 0.1 eV too high for each Sn atom, as our fit to measured intermetallics also finds, with a wide scatter. That changes its energy above the hull only where elemental Sn is a competing phase."], "values": {"unscreened_plasma_energy_of_free_electrons_eV": 6.43, "least_unscreened_plasma_energy_over_polarisations_eV": 5.45, "polarisation_of_plasmon_and_onset": "across c", "lowest_plasmon_eV": 14.61, "interband_onset_eV": null, "reflectance_percent": {"450 nm": 68, "550 nm": 60, "633 nm": 62, "650 nm": 63}, "permittivity_at_633_nm": {"ε1": -6.7, "ε2": 24}, "dip_in_reflectance": {"wavelength_nm": 560, "reflectance_percent": 59}, "interband_ε2": {"0.5 eV": 54, "0.75 eV": 36, "1 eV": 29, "1.25 eV": 25, "1.5 eV": 23, "2 eV": 23, "3 eV": 14, "5 eV": 7.1}, "plasmonic_quality_−ε1/ε2_at_633_nm": 0.28, "colour_CIELAB": {"L*": 82, "a*": 2, "b*": -5, "C*": 6}, "sunlight_absorbed_by_an_opaque_piece_percent": 32, "daylight_through_a_10_nm_film_percent": 17, "width_of_hyperbolic_range_eV": 0.0, "absorption_of_a_small_sphere_in_water_um2_per_um3": {"400 to 700 nm": 11, "700 to 1350 nm": 4.4}, "mean_interband_ε2_from_800_to_2500_nm": 32}, "structure": {"cell": {"a": 4.239, "c": 27.06}, "sites": [["Rh", "3a", 0, 0, 0], ["Cu", "6c", 0, 0, 0.0961], ["Sn", "6c", 0, 0, 0.1998], ["Sn", "6c", 0, 0, 0.3764]], "relaxed_in": "r²SCAN", "starting_structure": "a calculated one from the Alexandria database"}, "ground_state": {"method": "r²SCAN", "program": "dft", "energy_above_hull_meV_per_atom": 79, "magnetic_order": "none"}, "notes_on_the_results": {"notes": ["The free electrons' plasma energy is 6.43 eV (6.9 across c and 5.4 along c). The plasmon is given for light polarised across c, where the crystal conducts best. With the transitions between bands, the lowest plasmon lies at 14.61 eV, where that polarisation's ε₁ rises through zero and ε₂, with the free electrons' part, is 0.66.", "For light polarised across c, the ε₂ of the transitions between bands is already over 1 at 0.3 eV, the lowest energy that is looked at, so no onset is given. A clear window, in which it stays under 1 just above the plasmon, is looked for only where the plasmon lies under 5 eV.", "At 633 nm, depending on the polarisation, it reflects 64% across c and 59% along c, a contrast of 5 points.", "The absorption of a small sphere of it in water has no strong, clear peak between 0.5 and 5 eV, but rises to 74 μm² per μm³ by 5 eV. The sphere's plasmon needs ε₁ near −3.5 and a small ε₂.", "From 1.31 eV to 1.81 eV, ε₁ is negative for one polarisation and positive for another, and that is the widest of several such stretches. But to count as hyperbolic it has to be larger in size than ε₂ in both, and no such range is 0.05 eV wide. Within that stretch it comes nearest at 1.56 eV, where ε is −13 + 25i across c and 9.2 + 26i along c."]}, "run_times": {"this_property": ["r²SCAN single point with independent-particle optics (7 atoms, 400 k-points, 103 bands, k·p interpolation between the k-points): 70 s on 4 vCPUs (AMD EPYC)."]}}